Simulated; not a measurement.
{"formula": "C10H18AuClCuN4O4", "space_group": "C222_1", "property": "Mössbauer parameters", "of": {"nucleus": "197Au"}, "method": {"name": "r²SCAN+rVV10", "program": "dft", "known_error": "Those of linear gold(I) were 11 to 38% too small, and those of square-planar gold(III) up to 1.9 mm/s off, most of all where the measured one is near zero. These runs use the DFT code's usual PAW data, as the ground state did."}, "notes": ["The hyperfine field rests on the calculated magnetic order, leaves out its orbital and dipolar parts, which can be as large, and isn't given as a value. It has hardly been tested at this nucleus, and may be several times off.", "Spin–orbit coupling is left out, which can move the gradients at and beside Au. In our tests it moved some heavy elements' by next to nothing, and Bi's in Bi₂Se₃ by over half.", "The gradients are those of the magnetic state, whose order, uneven filling of the orbitals or slight distortion can give a site a gradient or an asymmetry that the structure's symmetry forbids.", "The line was fitted to shifts from −1.47 to +2.45 mm/s, so one outside that range may be further off.", "The remaining notes are on the crystal's structure and ground state.", "Without a U, the gap in r²SCAN+rVV10 of a compound with moments on an open d shell can be several times too narrow.", "r²SCAN+rVV10 can choose the wrong magnetic order, or give one to a crystal that really has none."], "caution": "The crystal's structure or ground state is in some doubt; see the notes after the results.", "structure": {"cell": {"a": 7.033, "b": 17.453, "c": 12.605}, "sites": [["N", "8c", 0.0143, 0.1468, 0.1415], ["N", "8c", 0.0188, 0.3125, 0.1417], ["H", "8c", 0.0372, 0.2447, 0.4926], ["H", "8c", 0.0389, 0.3442, 0.5182], ["H", "8c", 0.0436, 0.4557, 0.4452], ["H", "8c", 0.01, 0.4205, 0.8482], ["H", "8c", 0.1625, 0.3153, 0.1294], ["H", "8c", 0.1754, 0.4553, 0.1233], ["H", "8c", 0.1947, 0.4683, 0.6966], ["H", "8c", 0.1961, 0.3832, 0.3011], ["H", "8c", 0.2305, 0.3014, 0.4479], ["Cu", "4b", 0, 0.2262, 0.25], ["Au", "4a", 0.0119, 0, 0], ["C", "8c", 0.0123, 0.0928, 0.0882], ["C", "8c", 0.0202, 0.4563, 0.1338], ["C", "8c", 0.0392, 0.4716, 0.6938], ["C", "8c", 0.0403, 0.3846, 0.3059], ["C", "8c", 0.0774, 0.3001, 0.4607], ["O", "8c", 0.0567, 0.1758, 0.6617], ["O", "8c", 0.1576, 0.2725, 0.7819], ["Cl", "4b", 0, 0.7757, 0.25]], "relaxed_in": "r²SCAN+rVV10", "starting_structure": "a measured one from the Crystallography Open Database"}, "values": {"sites": {"Au": {"isomer_shift_mm_per_s": null, "quadrupole_splitting_mm_per_s": -10.1, "Vzz_1e21_V_per_m2": -95.2, "asymmetry": 0.03, "Vzz_axis": "towards a neighbouring C", "contact_hyperfine_field_T": null}}}, "ground_state": {"method": "r²SCAN+rVV10", "program": "dft", "energy_above_hull_meV_per_atom": 423, "magnetic_order": "antiferromagnetic", "kind_of_order_is_decided_in_this_method": false}, "notes_on_the_results": {"notes": ["The parameters are for atoms at rest. Velocities are for the γ ray of 77.3 keV. The splitting has the sign of eQVzz, for the ground level's tabulated quadrupole moment Q of +547 mb (Stone, IAEA, INDC(NDS)-0833, 2021).", "At Au the isomer shift comes out as +4.56 mm/s.", "At Au the calculation gives a contact hyperfine field of zero.", "By Löwdin's projections in the DFT code, Au's d orbitals hold 9.50 electrons, and dxy + dx²−y² − (dxz + dyz)/2 − dz² is +0.38, with z along the axis of Vzz. These counts move charge from anions to cations, so they compare only between sites with like neighbours, and to about 0.03 electron. A positive imbalance makes Vzz more positive, but uneven p orbitals, which aren't counted, often outweigh it.", "The isomer shift is against a source in Pt, from the density at the nucleus by a straight line that is fitted to the measured shifts of 12 sites. It misses those by nearly a fifth of their range, so the shift isn't given as a value.", "The remaining notes are on the crystal's structure and ground state.", "The magnetic order is undecided, since the lowest states are too close to rank with confidence. The spins lie 7.0 Å or more apart and hardly couple, so they would be paramagnetic at all but the lowest temperatures.", "The gap depends on the order: in r²SCAN+rVV10 and on the same k-points, another state, with a net moment of 1.0 μB per formula unit, has a gap that is 0.09 eV narrower."]}, "run_times": {"this_property": ["r²SCAN+rVV10 single point with electric field gradients (78 atoms, 72 k-points, spin-polarised): 4.5 min on 16 vCPUs (Intel Xeon).", "r²SCAN+rVV10 single point (78 atoms, 72 k-points, spin-polarised): 4.8 min on 16 vCPUs (AMD EPYC).", "Together these used 2.5 vCPU-hours."]}}